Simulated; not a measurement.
{"series": "Sb on B's site in BP, at each charge, as a scatterer of heat", "what_changes": "the charge", "about": "These values are gathered from the members' own records, and the series may have further members that aren't given here. A pair of members is compared in the methods that have both. The methods disagree on it if two put it in opposite orders, each by more than any stated margin, and it's otherwise too close to tell if one is within that margin. Signs are counted likewise. A percentage is null where the mean size is within the margin. Agreement between methods doesn't show that they're right.", "quantities": [{"quantity": "the thermal resistivity that 1e20 defects per cm³ add at 300 K, in m K/kW", "methods_and_checks": ["Each value is from VASP's force constants in that method, our T-matrix for one defect, and phono3py's Boltzmann equation, with our own sum over the three lowest branches. HSE06 and PBEsol take part of their force constants from r²SCAN, so the three aren't independent. Scattering by free carriers is left out, and for dopants that give them the measured added resistivity is typically four times r²SCAN's. For other impurities r²SCAN's is typically off by a factor of 1.6, either way. Both missed our pass mark of 1.5. Defects nearly always lower the conductivity, so the tally of signs says little here."], "members": [{"member": "a charge of +2", "r²SCAN": 5.3, "HSE06": 4.94, "PBEsol": 5.19}, {"member": "a charge of +1", "r²SCAN": 5.43, "HSE06": 5.12, "PBEsol": 5.31}, {"member": "a charge of 0", "note": "It's rough in every method, for a reason that its own record gives.", "r²SCAN": 5.64, "HSE06": 5.29, "PBEsol": 5.44}], "agreement": {"all methods": {"on_each_member's_sign": {"agree": 3, "disagree": 0}, "on_each_pair's_order": {"agree": 3, "disagree": 0}}, "HSE06 against r²SCAN": {"on_each_member's_sign": {"agree": 3, "disagree": 0}, "on_each_pair's_order": {"agree": 3, "disagree": 0}, "mean_difference": -0.34, "mean_absolute_difference_as_percent_of_the_mean_size": 6.2, "mean_absolute_difference_in_changes_between_members_as_percent_of_their_mean_size": 14.7}, "PBEsol against r²SCAN": {"on_each_member's_sign": {"agree": 3, "disagree": 0}, "on_each_pair's_order": {"agree": 3, "disagree": 0}, "mean_difference": -0.143, "mean_absolute_difference_as_percent_of_the_mean_size": 2.6, "mean_absolute_difference_in_changes_between_members_as_percent_of_their_mean_size": 26.5}}}, {"quantity": "the fall in the conductivity, as a mean over directions, at 300 K with 1e20 defects per cm³, in per cent", "methods_and_checks": ["Each value is from VASP's force constants in that method, our T-matrix for one defect, and phono3py's Boltzmann equation, with our own sum over the three lowest branches. HSE06 and PBEsol take part of their force constants from r²SCAN, so the three aren't independent. Scattering by free carriers is left out, and for dopants that give them the measured added resistivity is typically four times r²SCAN's. For other impurities r²SCAN's is typically off by a factor of 1.6, either way. Both missed our pass mark of 1.5. Defects nearly always lower the conductivity, so the tally of signs says little here."], "members": [{"member": "a charge of +2", "r²SCAN": 70.5, "HSE06": 71.7, "PBEsol": 71.2}, {"member": "a charge of +1", "r²SCAN": 71.0, "HSE06": 72.4, "PBEsol": 71.6}, {"member": "a charge of 0", "note": "It's rough in every method, for a reason that its own record gives.", "r²SCAN": 71.8, "HSE06": 73.1, "PBEsol": 72.1}], "agreement": {"margin": 1.0, "all methods": {"on_each_member's_sign": {"agree": 3, "disagree": 0}, "on_each_pair's_order": {"agree": 0, "disagree": 0, "too_close_to_tell": 3}}, "HSE06 against r²SCAN": {"on_each_member's_sign": {"agree": 3, "disagree": 0}, "on_each_pair's_order": {"agree": 1, "disagree": 0, "too_close_to_tell": 2}, "mean_difference": 1.3, "mean_absolute_difference_as_percent_of_the_mean_size": 1.8, "mean_absolute_difference_in_changes_between_members_as_percent_of_their_mean_size": null}, "PBEsol against r²SCAN": {"on_each_member's_sign": {"agree": 3, "disagree": 0}, "on_each_pair's_order": {"agree": 0, "disagree": 0, "too_close_to_tell": 3}, "mean_difference": 0.533, "mean_absolute_difference_as_percent_of_the_mean_size": 0.8, "mean_absolute_difference_in_changes_between_members_as_percent_of_their_mean_size": null}}}, {"quantity": "the guest's mean stiffness against being moved alone, as a change in per cent from that of the atom that it replaces", "methods_and_checks": ["Each value is from VASP's force constants in that method, our T-matrix for one defect, and phono3py's Boltzmann equation, with our own sum over the three lowest branches. HSE06 and PBEsol take part of their force constants from r²SCAN, so the three aren't independent. Scattering by free carriers is left out, and for dopants that give them the measured added resistivity is typically four times r²SCAN's. For other impurities r²SCAN's is typically off by a factor of 1.6, either way. Both missed our pass mark of 1.5."], "members": [{"member": "a charge of +2", "r²SCAN": 21.0, "HSE06": 19.0, "PBEsol": 15.0}, {"member": "a charge of +1", "r²SCAN": 10.0, "HSE06": 8.0, "PBEsol": 6.0}, {"member": "a charge of 0", "note": "It's rough in every method, for a reason that its own record gives.", "r²SCAN": 2.0, "HSE06": 0.0, "PBEsol": -2.0}], "agreement": {"margin": 2.0, "all methods": {"on_each_member's_sign": {"agree": 2, "disagree": 0, "too_close_to_tell": 1}, "on_each_pair's_order": {"agree": 3, "disagree": 0}}, "HSE06 against r²SCAN": {"on_each_member's_sign": {"agree": 2, "disagree": 0, "too_close_to_tell": 1}, "on_each_pair's_order": {"agree": 3, "disagree": 0}, "mean_difference": -2.0, "mean_absolute_difference_as_percent_of_the_mean_size": 18.2, "mean_absolute_difference_in_changes_between_members_as_percent_of_their_mean_size": 0.0}, "PBEsol against r²SCAN": {"on_each_member's_sign": {"agree": 2, "disagree": 0, "too_close_to_tell": 1}, "on_each_pair's_order": {"agree": 3, "disagree": 0}, "mean_difference": -4.67, "mean_absolute_difference_as_percent_of_the_mean_size": 42.4, "mean_absolute_difference_in_changes_between_members_as_percent_of_their_mean_size": 10.5}}}]}